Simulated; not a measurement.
{"material": "amorphous SiO₂/largely crystalline HfO₂ with an oxide layer of 75% Te and 25% La", "family": "dipole layers between amorphous silica and largely crystalline hafnia", "design": {"dopant": "Te", "codopant": "La", "share": 25}, "added_cations_1e14_per_cm2": {"La": 1.81, "Te": 5.44}, "method": "Learned potentials made this structure. NEP89 quenched the two films, and PET-MAD relaxed them, and then, with every mass set to 25 u, melted the middle of the stack at 5000 K, held it at 3200 K for 4.5 ps, cooled it to 1400 K in 9 ps and then to 100 K, and relaxed it. r²SCAN at 500 eV (PAW, Γ point, dipole correction) then relaxed it for up to 12 steps, towards 0.12 eV/Å. Atoms tagged 0 stayed where the potentials put them, and those tagged 2 moved as one body. The undoped stacks' and crystalline oxides' values were calculated beforehand in the DFT code, with the same PAW files. A threshold shift is the vacuum step of a blank, which is the same stack with a layer of HfO₂, less this stack's.", "check_against_measurements": "This method missed its check: for six elements, differences between mean shifts were 0.32 V off, where 0.25 was allowed and predicting no change gives 0.44. That supports a large change's direction, and not its size. The other quantities are unchecked. No measured shift was compared for Te.", "limits": "There is no silicon channel, gate metal or fixed charge, and the layer was put at the interface by hand. The potentials have no explicit long-range electrostatics. PET-MAD's energies favour large dipoles more than r²SCAN's do, so it probably exaggerates differences between layers. The slab's free faces can set its gap. The melt's height is fixed by an assumed volume for each oxide, which the added thickness mostly repeats.", "note": "This is one small glass. Its step scatters from glass to glass by 0.6 to 1.2 V, depending on the layer, so only the mean of many is a prediction. A state's shares are as the DFT code divides it among the atoms, and another division would give other shares.", "zero_of_the_shifts": "The blank only adds HfO₂ to HfO₂, which should shift nothing, yet its vacuum step lies 0.26 ± 0.05 V from that of the stack with no layer, for an unknown cause. So the zero of these shifts is unsure by about that much, and those from the blank were mostly more negative than the measured ones.", "threshold_shift_of_all_cells_V": {"mean": -0.716, "standard_error": 0.081, "cells": 128, "mean_from_the_stack_with_no_layer": -0.451}, "r2SCAN": {"vacuum_step_hafnia_less_silica_eV": -1.094, "slab_gap_eV": 3.89, "highest_filled_state_shares": {"O": 0.78, "Si": 0.0, "Hf": 0.02, "La": 0.0, "Te": 0.2}, "lowest_empty_state_shares": {"O": 0.47, "Si": 0.0, "Hf": 0.48, "La": 0.0, "Te": 0.05}, "threshold_shift_V": -0.051, "largest_force_left_eV_per_angstrom": 0.104, "dopants": {"La": {"effective_coordination_number": 4.99, "oxygen_bond_angstrom": 2.371, "share_of_its_oxygens_on_Si": 0.56, "share_of_its_oxygens_on_Hf": 0.33}, "Te": {"effective_coordination_number": 3.26, "oxygen_bond_angstrom": 1.926, "share_of_its_oxygens_on_Si": 0.05, "share_of_its_oxygens_on_Hf": 0.84}}, "Si_O_Si_bridges": 44, "oxygens_on_one_Si": 8, "O_O_bonds": 0}, "structure_from_the_learned_potentials": {"cell_angstrom": [10.5, 10.5, 30.0], "elements": "O O O O O O O O O Si O O Si Si O Si Si Si O O O O O O O Si O O O O O Si O O O O O O O O O O Si Si Si O Si O O O Si O O O Si Si O O Si Si Si O Si O Si Si O O Si O Si Si O Hf O O Hf Hf Hf O O Hf Hf O O O O Hf O O O O Hf Hf Hf Hf Hf O O O O Hf Hf O O O Hf O Hf O O O Hf Hf O O Hf O O Hf O Hf O O O Hf Hf O O O O O O Hf O O O O O O O O O O O La O Te Te O La Te O O Te O O O O O O O O O O Te Te", "tags": "01101110110101000101001000100111001000011100110111111101000100000100111121112212122111121122111111222112222212221121222222121221111122122212111111111111111111111111111", "positions_angstrom": [[2.528, 2.356, 7.86], [2.164, 8.055, 11.06], [9.544, 0.63, 10.437], [9.384, 2.866, 5.587], [2.982, 3.43, 11.887], [0.641, 4.106, 12.643], [0.834, 9.394, 12.949], [5.701, 1.542, 8.245], [4.729, 1.962, 10.535], [2.412, 8.648, 9.568], [9.777, 0.232, 5.857], [0.483, 6.781, 12.626], [1.121, 2.605, 8.634], [1.511, 0.192, 13.678], [4.651, 5.591, 5.317], [5.046, 5.304, 8.472], [5.757, 1.38, 6.632], [10.238, 9.85, 9.724], [10.267, 6.33, 7.673], [8.891, 5.312, 13.316], [6.161, 8.542, 7.975], [0.676, 4.146, 8.477], [3.076, 10.338, 13.982], [8.3, 8.687, 6.305], [2.06, 7.514, 8.458], [2.782, 2.344, 6.241], [6.382, 8.451, 10.597], [6.246, 7.569, 5.532], [6.214, 5.723, 7.44], [10.113, 8.592, 10.774], [1.366, 9.922, 9.415], [10.484, 5.44, 13.441], [2.756, 3.814, 5.553], [6.211, 10.37, 6.158], [7.375, 2.226, 10.116], [10.495, 1.789, 7.792], [9.468, 9.701, 8.311], [2.093, 6.323, 6.148], [4.251, 1.66, 6.019], [3.983, 9.03, 9.415], [1.16, 2.468, 10.284], [7.315, 8.339, 13.162], [6.706, 8.83, 6.478], [8.045, 3.649, 6.174], [4.598, 0.166, 13.582], [5.573, 3.956, 12.12], [3.29, 5.213, 6.136], [8.678, 10.061, 15.169], [0.325, 5.663, 15.044], [4.936, 6.594, 9.448], [4.48, 2.836, 11.88], [5.679, 4.045, 9.28], [7.377, 0.126, 11.849], [8.595, 2.366, 12.328], [1.117, 7.121, 7.187], [8.272, 1.311, 11.165], [1.428, 1.684, 5.592], [7.371, 4.934, 5.345], [9.78, 4.975, 8.439], [1.45, 2.9, 11.858], [6.162, 5.963, 5.834], [6.855, 2.518, 6.197], [9.676, 9.382, 6.741], [8.59, 4.231, 7.613], [10.389, 1.69, 6.161], [5.376, 8.175, 9.345], [3.717, 4.89, 7.666], [0.492, 8.458, 6.495], [6.568, 9.207, 12.031], [9.167, 5.205, 9.897], [5.87, 2.447, 9.521], [0.763, 8.167, 11.881], [3.511, 9.14, 24.683], [8.223, 2.572, 18.055], [1.982, 1.559, 19.806], [8.992, 0.276, 18.208], [1.762, 2.739, 24.252], [1.763, 7.988, 24.25], [2.942, 2.932, 18.28], [7.014, 6.699, 24.619], [9.738, 2.556, 19.441], [3.511, 5.324, 23.152], [5.262, 7.987, 24.251], [10.437, 0.114, 20.957], [6.312, 3.418, 14.854], [0.827, 0.435, 15.091], [6.74, 10.399, 21.134], [0.016, 0.074, 23.152], [10.171, 8.325, 16.409], [10.437, 5.438, 20.999], [0.01, 3.889, 24.676], [5.261, 9.454, 22.863], [4.534, 7.856, 20.95], [5.336, 1.263, 20.462], [5.826, 4.836, 19.727], [1.65, 9.808, 20.077], [10.41, 10.4, 16.818], [6.77, 1.544, 16.875], [0.013, 6.7, 24.619], [3.513, 1.449, 24.625], [1.763, 4.203, 22.861], [8.997, 6.889, 20.509], [10.233, 6.356, 17.083], [8.764, 9.458, 22.859], [1.764, 1.477, 22.671], [8.765, 6.729, 22.665], [8.762, 2.737, 24.245], [0.013, 9.141, 24.677], [6.932, 7.899, 18.063], [7.009, 3.888, 24.672], [5.259, 1.475, 22.665], [7.013, 1.448, 24.616], [8.522, 0.088, 20.116], [1.654, 6.329, 20.273], [5.262, 6.726, 22.667], [1.29, 1.994, 17.346], [5.26, 2.738, 24.246], [8.762, 4.206, 22.858], [8.768, 1.478, 22.663], [0.012, 5.323, 23.15], [1.765, 6.725, 22.667], [7.012, 0.072, 23.15], [5.762, 7.126, 19.655], [3.512, 3.89, 24.678], [4.124, 4.917, 18.338], [7.011, 5.323, 23.15], [3.512, 0.072, 23.156], [0.294, 7.938, 20.458], [7.197, 1.683, 19.605], [5.053, 9.61, 12.452], [3.629, 5.954, 21.024], [3.746, 10.227, 20.97], [1.765, 9.452, 22.859], [8.764, 7.99, 24.247], [7.26, 5.485, 21.0], [3.512, 6.698, 24.622], [0.012, 1.448, 24.622], [5.26, 4.204, 22.856], [7.556, 7.661, 16.106], [7.013, 9.139, 24.676], [5.153, 7.312, 17.229], [2.828, 8.072, 19.955], [8.101, 8.611, 19.833], [1.358, 1.519, 12.73], [4.207, 2.545, 16.526], [7.721, 1.614, 14.507], [1.247, 9.85, 18.21], [8.695, 8.242, 14.726], [5.221, 0.476, 17.016], [4.36, 1.256, 18.626], [7.746, 4.645, 11.546], [0.707, 2.766, 20.605], [9.359, 1.978, 16.289], [4.626, 5.405, 15.577], [0.548, 3.249, 16.082], [8.711, 6.586, 18.445], [1.81, 4.087, 19.672], [4.862, 3.198, 20.286], [2.193, 4.244, 16.788], [9.854, 4.282, 17.2], [4.593, 1.708, 13.059], [6.215, 9.741, 18.163], [1.201, 6.419, 18.309], [7.044, 4.151, 18.394], [5.716, 0.212, 14.742], [3.636, 6.22, 17.012], [4.486, 3.596, 14.934]]}, "structure_after_r2SCAN": {"cell_angstrom": [10.5, 10.5, 30.0], "elements": "O O O O O O O O O Si O O Si Si O Si Si Si O O O O O O O Si O O O O O Si O O O O O O O O O O Si Si Si O Si O O O Si O O O Si Si O O Si Si Si O Si O Si Si O O Si O Si Si O Hf O O Hf Hf Hf O O Hf Hf O O O O Hf O O O O Hf Hf Hf Hf Hf O O O O Hf Hf O O O Hf O Hf O O O Hf Hf O O Hf O O Hf O Hf O O O Hf Hf O O O O O O Hf O O O O O O O O O O O La O Te Te O La Te O O Te O O O O O O O O O O Te Te", "tags": "01101110110101000101001000100111001000011100110111111101000100000100111121112212122111121122111111222112222212221121222222121221111122122212111111111111111111111111111", "positions_angstrom": [[2.528, 2.356, 7.86], [2.16, 8.025, 11.051], [9.517, 0.582, 10.45], [9.384, 2.866, 5.587], [2.92, 3.424, 11.859], [0.565, 4.045, 12.6], [0.757, 9.351, 12.883], [5.701, 1.542, 8.245], [4.668, 1.962, 10.493], [2.406, 8.643, 9.572], [9.777, 0.232, 5.857], [0.473, 6.723, 12.582], [1.121, 2.605, 8.634], [1.451, 0.124, 13.624], [4.651, 5.591, 5.317], [5.046, 5.304, 8.472], [5.757, 1.38, 6.632], [10.229, 9.815, 9.727], [10.267, 6.33, 7.673], [8.845, 5.311, 13.263], [6.161, 8.542, 7.975], [0.676, 4.146, 8.477], [3.01, 10.24, 13.915], [8.3, 8.687, 6.305], [2.06, 7.514, 8.458], [2.782, 2.344, 6.241], [6.397, 8.452, 10.536], [6.246, 7.569, 5.532], [6.214, 5.723, 7.44], [10.094, 8.516, 10.719], [1.356, 9.916, 9.435], [10.442, 5.39, 13.383], [2.756, 3.814, 5.553], [6.211, 10.37, 6.158], [7.341, 2.197, 10.118], [10.495, 1.789, 7.792], [9.468, 9.701, 8.311], [2.093, 6.323, 6.148], [4.251, 1.66, 6.019], [3.972, 9.037, 9.399], [1.121, 2.423, 10.269], [7.182, 8.3, 13.109], [6.706, 8.83, 6.478], [8.045, 3.649, 6.174], [4.511, 0.101, 13.473], [5.519, 3.904, 12.116], [3.29, 5.213, 6.136], [8.626, 9.93, 15.042], [0.292, 5.588, 14.977], [4.912, 6.598, 9.435], [4.408, 2.812, 11.85], [5.682, 4.048, 9.285], [7.328, 0.113, 11.853], [8.584, 2.325, 12.31], [1.117, 7.121, 7.187], [8.243, 1.275, 11.152], [1.428, 1.684, 5.592], [7.371, 4.934, 5.345], [9.78, 4.975, 8.439], [1.403, 2.855, 11.838], [6.162, 5.963, 5.834], [6.855, 2.518, 6.197], [9.676, 9.382, 6.741], [8.59, 4.231, 7.613], [10.389, 1.69, 6.161], [5.355, 8.175, 9.323], [3.717, 4.89, 7.666], [0.492, 8.458, 6.495], [6.495, 9.197, 11.974], [9.165, 5.195, 9.896], [5.841, 2.445, 9.522], [0.738, 8.109, 11.837], [3.354, 8.925, 24.505], [8.06, 2.41, 17.946], [1.847, 1.364, 19.682], [8.845, 0.097, 18.098], [1.605, 2.525, 24.074], [1.606, 7.774, 24.072], [2.89, 2.77, 18.19], [6.857, 6.484, 24.441], [9.609, 2.4, 19.273], [3.354, 5.11, 22.974], [5.105, 7.773, 24.073], [10.285, -0.094, 20.786], [6.281, 3.293, 14.82], [0.757, 0.34, 15.034], [6.556, 10.165, 20.958], [-0.141, -0.14, 22.974], [9.982, 8.169, 16.305], [10.286, 5.221, 20.819], [-0.147, 3.675, 24.498], [5.104, 9.24, 22.685], [4.39, 7.666, 20.796], [5.171, 1.041, 20.286], [5.616, 4.65, 19.587], [1.506, 9.605, 19.918], [10.258, 10.255, 16.704], [6.664, 1.336, 16.78], [-0.144, 6.486, 24.441], [3.356, 1.235, 24.447], [1.606, 3.989, 22.683], [8.845, 6.662, 20.334], [10.132, 6.196, 16.948], [8.608, 9.244, 22.681], [1.607, 1.262, 22.493], [8.608, 6.515, 22.487], [8.605, 2.523, 24.067], [-0.144, 8.927, 24.498], [6.792, 7.744, 17.944], [6.852, 3.674, 24.494], [5.102, 1.261, 22.487], [6.856, 1.234, 24.438], [8.359, -0.109, 19.984], [1.524, 6.119, 20.113], [5.105, 6.512, 22.489], [1.197, 1.842, 17.266], [5.104, 2.524, 24.068], [8.605, 3.992, 22.68], [8.611, 1.264, 22.485], [-0.145, 5.109, 22.972], [1.608, 6.511, 22.489], [6.856, -0.143, 22.972], [5.628, 6.924, 19.518], [3.355, 3.676, 24.5], [3.965, 4.87, 18.211], [6.854, 5.109, 22.972], [3.355, -0.142, 22.978], [0.14, 7.712, 20.302], [7.051, 1.526, 19.514], [4.957, 9.597, 12.293], [3.498, 5.738, 20.857], [3.606, 10.016, 20.812], [1.608, 9.238, 22.681], [8.607, 7.776, 24.069], [7.084, 5.258, 20.84], [3.355, 6.484, 24.444], [-0.144, 1.234, 24.444], [5.103, 3.99, 22.678], [7.313, 7.654, 15.965], [6.856, 8.925, 24.498], [4.91, 7.327, 17.146], [2.682, 7.868, 19.814], [7.967, 8.405, 19.695], [1.33, 1.471, 12.704], [4.198, 2.418, 16.48], [7.654, 1.481, 14.419], [1.102, 9.646, 18.064], [8.546, 8.112, 14.635], [5.125, 0.261, 16.885], [4.193, 0.957, 18.464], [7.707, 4.595, 11.511], [0.56, 2.572, 20.438], [9.259, 1.813, 16.224], [4.693, 5.273, 15.601], [0.477, 3.078, 15.998], [8.556, 6.412, 18.266], [1.673, 3.896, 19.539], [4.572, 2.971, 19.985], [2.135, 4.044, 16.646], [9.768, 4.133, 17.069], [4.474, 1.656, 13.0], [6.119, 9.608, 18.1], [1.117, 6.246, 18.141], [6.843, 3.975, 18.256], [5.652, 0.102, 14.602], [3.514, 6.13, 16.844], [4.468, 3.501, 14.919]]}, "run_times": ["melt and quench of 2 cells with the learned potential PET-MAD, 64 runs (167 atoms): 2,096 to 5,328 s each on 4 vCPUs (AMD EPYC, Intel Xeon).", "r²SCAN relaxation, 128 runs (167 atoms): 142 to 1,165 s each on 16 vCPUs (AMD EPYC, Intel Xeon).", "HSE06 single point, 4 runs (167 atoms): 651 to 1,505 s each on 16 vCPUs (AMD EPYC, Intel Xeon)."]}